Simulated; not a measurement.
{"material": "Pd₅B₂ on Ge(001)", "family": "metallic compounds on silicon and germanium", "design": {"semiconductor": "Ge", "face": "(001)", "contact": "Pd5B2"}, "name": "Pd₅B₂ on Ge(001)", "semiconductor": "Ge", "semiconductor_face": "(001)", "contact": "Pd5B2", "contact_structure": "relaxed from COD 1525620", "contact_space_group": "C2/c", "spin": "none, so any magnetic order is left out", "terminating_element": null, "segregated_element": null, "method": "Periodic cells of alternating semiconductor and contact, each with two interfaces and its own orientation of the contact, which takes the strain. The learned potential PET-MAD chose each cell's endings and arrangement. Our DFT code then relaxed all but the semiconductor's middle in r²SCAN (PAW, 480 eV). A barrier joins r²SCAN's Fermi level to the bulk's HSE06 band edges through the electrostatic potential in that middle, with spin–orbit coupling in the valence edge. It and the interface energy are means of the cell's two interfaces. The interface energy is against the bulk semiconductor and the strained contact, whose strain energy is the learned potential's, at the chemical potentials given, which are in the middle of any range that is left free, and against the pure element for any added atoms. That with no reservoir has each cell at the potentials that favour it least, of those that the two crystals allow. A relaxation has settled once its forces are under 0.12 eV/Å and the next step promises under 0.03 eV, or once they are under 0.35 eV/Å and two steps have gained under 0.03 eV.", "check_against_measurements": {"summary": "This method failed its comparison with measurements on such contacts. Against published barriers of 12 compound contacts on Si and Ge, half of them sputtered nitrides and most with one reading, it was 0.30 eV off (root mean square). The difference between two contacts was 0.36 eV off, which is worse than the 0.26 eV of predicting none, and had the right sign in only 7 of 18 pairs that differ by 0.2 eV or more. Three of the nitrides, including the worst miss, had an amorphous layer at the interface, which the calculation lacks, but it fails without them too. SiGe and interface energies are unchecked. So these values are this method's, and aren't known to be a real contact's.", "properties": {}}, "known_limit": "In the comparison with measurements, six of the seven contacts on Ge whose electron barriers were calculated under 0.35 eV measure 0.49 to 0.60 eV. So a low calculated electron barrier on Ge, or a high one for holes, is probably not a real contact's.", "notes": ["every interface is clean and at 0 K; the search lets the outer 3 to 4 Å of each crystal mix, which for a reactive metal can take up most or all of the contact, as that may be only 11 Å thick", "the search is short and can miss the lowest arrangement, and the barriers have no image lowering or band bending", "the k-mesh is shifted to leave out the zone's centre, so states at a band's very edge aren't sampled; a negative barrier means that the Fermi level lies in the band, and its size is rough", "VASP supplied the band edges' small steps from the k-mesh to the true extrema, and the spin–orbit shift"], "caution": "Some of these results are doubtful; see the notes after them.", "electron_barrier_eV": 0.63, "hole_barrier_eV": 0.02, "hse06_band_gap_eV": 0.65, "interface_energy_J_per_m2": 0.36, "interface_energy_with_no_reservoir_J_per_m2": 0.58, "values_are": "means over the cells", "cells_without_a_result": 0, "barrier_standard_error_eV": 0.07, "barrier_standard_error_is": "from the 0.14 eV by which such a contact's cells usually scatter", "chemical_potentials_against_the_elements_eV": {"Ge": 0.0, "Pd": -0.19, "B": -0.47}, "cells": [{"contact_face": "(11-1)", "contact_strains_percent": [5.3, -4.8], "area_angstrom2": 96.6, "formula": "B25Ge99Pd79", "electron_barrier_eV": 0.65, "hole_barrier_eV": 0.01, "interface_energy_J_per_m2": 0.23, "rough_electron_barriers_at_the_semiconductors_upper_and_lower_faces_from_the_field_in_its_middle_eV": [0.7, 0.59], "k_mesh": [4, 2, 1], "largest_force_eV_per_angstrom": 0.076, "relaxation_settled": true, "thickest_mixed_layer_angstrom": 3.0, "contact_atoms": 104, "contact_atoms_over_3.6_angstrom_from_the_semiconductors": 44, "structure_from_the_learned_potential": {"lattice_angstrom": [[8.027, 0.0, 0.0], [0.0, 12.04, 0.0], [3.292, 3.25, 37.033]], "species": ["Pd", "Pd", "Pd", "B", "Pd", "B", "Pd", "B", "B", "Pd", "Pd", "Pd", "Pd", "Pd", "Pd", "Ge", "Ge", "B", "Pd", "Pd", "Pd", "Pd", "Pd", "Ge", "Pd", "Ge", "Pd", "Pd", "Pd", "Ge", "Pd", "Pd", "Ge", "Ge", "Ge", "Ge", "Ge", "Ge", "Ge", "Ge", "Ge", "Ge", "Ge", "Ge", "Ge", "Ge", "Ge", "Ge", "Ge", "Ge", "Ge", "Ge", "Ge", "Ge", "Ge", "Ge", "Ge", "Ge", "Ge", "Ge", "Ge", "Ge", "Ge", "Ge", "Ge", "Ge", "Ge", "Ge", "Ge", "Ge", "Ge", "Ge", "Ge", "Ge", "Ge", "Ge", "Ge", "Ge", "Ge", "Ge", "Ge", "Ge", "Ge", "Ge", "Ge", "Ge", "Ge", "Ge", "Ge", "Ge", "Ge", "Ge", "Ge", "Ge", "Ge", "Ge", "Ge", "Ge", "Ge", "Ge", "Ge", "Ge", "Ge", "Ge", "Ge", "Ge", "Ge", "Ge", "Ge", "Ge", "Ge", "Ge", "Ge", "Ge", "Ge", "Ge", "Ge", "Ge", "Ge", "Ge", "Pd", "Ge", "Ge", "Pd", "Pd", "Ge", "Pd", "Pd", "Ge", "Pd", "Pd", "Pd", "Pd", "Ge", "Ge", "Pd", "Pd", "Pd", "Pd", "Pd", "Pd", "B", "B", "Pd", "Pd", "B", "B", "Pd", "Pd", "Pd", "Pd", "B", "B", "Pd", "Pd", "B", "B", "Pd", "Pd", "Pd", "Pd", "Pd", "Pd", "Pd", "Pd", "Pd", "Pd", "Pd", "Pd", "B", "B", "Pd", "Pd", "B", "B", "Pd", "Pd", "Pd", "Pd", "B", "B", "Pd", "Pd", "B", "B", "Pd", "Pd", "Pd", "Pd", "Pd", "Pd", "Pd", "Pd", "Pd", "Pd", "Pd", "Pd", "B", "B", "Pd", "Pd", "B", "B"], "cartesian_positions_angstrom": [[4.816, 6.723, -15.13], [0.74, 0.806, -14.809], [2.788, 8.466, -14.642], [0.729, 9.022, -14.409], [4.432, 0.476, -14.38], [4.527, 2.682, -14.26], [0.662, 6.834, -14.248], [2.77, 6.279, -14.278], [6.642, 0.425, -14.246], [6.648, 2.511, -14.031], [1.207, 3.95, -13.847], [5.136, 9.533, -13.815], [7.582, 10.659, -13.577], [3.91, 4.6, -13.525], [6.55, 5.541, -13.232], [2.276, 12.038, -13.011], [7.079, 8.143, -12.744], [3.596, 8.884, -12.578], [3.496, 2.105, -12.414], [1.575, 9.465, -12.375], [2.725, 6.952, -12.268], [6.043, 0.448, -12.098], [0.701, 1.635, -11.83], [-0.017, 4.103, -11.79], [3.882, 10.748, -11.583], [4.613, 5.67, -11.414], [5.737, 3.466, -11.2], [5.048, 8.186, -11.16], [2.424, 4.327, -11.1], [0.007, 11.301, -11.197], [6.785, 5.973, -10.242], [7.744, 8.772, -10.364], [4.788, 1.48, -10.2], [1.279, 6.34, -10.18], [5.832, 10.444, -10.095], [2.288, 1.933, -9.921], [2.111, 10.11, -9.9], [6.069, 4.103, -8.76], [6.163, 7.7, -8.622], [2.074, 4.092, -8.606], [2.077, 8.025, -8.546], [1.93, 0.019, -8.418], [5.809, 0.109, -8.357], [8.037, 4.0, -7.231], [4.095, 4.06, -7.21], [4.128, 7.978, -7.185], [0.069, 8.057, -7.101], [7.923, 0.061, -7.076], [3.883, 12.014, -6.929], [4.01, 2.074, -5.682], [4.033, 6.01, -5.699], [4.02, 9.95, -5.664], [-0.003, 2.063, -5.684], [0.007, 6.0, -5.716], [-0.019, 10.06, -5.685], [6.02, 10.033, -4.257], [6.02, 2.007, -4.257], [6.02, 6.02, -4.257], [2.007, 10.033, -4.257], [2.007, 2.007, -4.257], [2.007, 6.02, -4.257], [6.02, 12.04, -2.838], [6.02, 4.013, -2.838], [6.02, 8.027, -2.838], [2.007, 12.04, -2.838], [2.007, 4.013, -2.838], [2.007, 8.027, -2.838], [0.0, 8.027, -1.419], [0.0, 0.0, -1.419], [0.0, 4.013, -1.419], [4.013, 8.027, -1.419], [4.013, 0.0, -1.419], [4.013, 4.013, -1.419], [0.0, 10.033, 0.0], [0.0, 2.007, 0.0], [0.0, 6.02, 0.0], [4.013, 10.033, 0.0], [4.013, 2.007, 0.0], [4.013, 6.02, 0.0], [2.007, 6.02, 1.419], [2.007, 10.033, 1.419], [2.007, 2.007, 1.419], [6.02, 6.02, 1.419], [6.02, 10.033, 1.419], [6.02, 2.007, 1.419], [2.007, 8.027, 2.838], [2.007, 12.04, 2.838], [2.007, 4.013, 2.838], [6.02, 8.027, 2.838], [6.02, 12.04, 2.838], [6.02, 4.013, 2.838], [4.013, 4.013, 4.257], [4.013, 8.027, 4.257], [4.013, 0.0, 4.257], [8.027, 4.013, 4.257], [8.027, 8.027, 4.257], [8.027, 0.0, 4.257], [4.024, 6.016, 5.681], [3.986, 10.039, 5.601], [4.032, 1.998, 5.753], [8.003, 6.031, 5.72], [8.017, 10.022, 5.626], [8.026, 2.005, 5.755], [5.982, 9.936, 6.955], [2.0, 10.042, 7.001], [2.026, 6.049, 7.099], [5.984, 6.003, 7.186], [2.018, 1.98, 7.227], [6.032, 2.028, 7.272], [6.035, 11.853, 8.449], [2.188, 8.11, 8.481], [2.115, 4.059, 8.547], [5.776, 8.064, 8.558], [1.993, 11.918, 8.597], [5.992, 4.069, 8.801], [7.978, 8.578, 9.549], [4.079, 11.148, 9.829], [7.916, 11.111, 9.898], [0.168, 4.573, 9.931], [3.935, 4.475, 10.168], [3.964, 8.585, 10.144], [1.071, 6.797, 10.973], [4.874, 1.233, 11.133], [6.902, 2.844, 11.228], [1.936, 11.664, 11.262], [1.214, 1.978, 11.882], [3.318, 6.205, 11.808], [7.189, 0.165, 12.009], [5.531, 8.35, 11.98], [7.835, 9.35, 12.012], [3.516, 3.101, 12.163], [4.635, 10.758, 12.304], [0.973, 4.583, 12.42], [2.304, 9.788, 12.887], [6.609, 4.36, 13.137], [1.248, 7.369, 13.37], [5.286, 1.434, 13.517], [6.57, 6.845, 13.63], [2.532, 0.905, 13.742], [3.918, 8.132, 13.839], [7.931, 2.207, 13.962], [2.292, 5.583, 13.932], [6.245, 11.583, 13.92], [4.435, 5.123, 14.151], [0.454, 11.142, 14.212], [0.249, 8.995, 14.326], [4.182, 2.962, 14.397], [6.252, 9.542, 14.405], [2.246, 3.589, 14.711], [0.132, 5.189, 15.118], [4.213, 11.185, 15.061], [6.102, 5.667, 15.516], [2.162, 11.698, 15.486], [6.087, 3.437, 15.574], [2.157, 9.434, 15.528], [0.289, 3.131, 15.86], [4.343, 9.148, 15.697], [6.538, 0.493, 15.847], [2.496, 6.538, 15.829], [7.932, 7.882, 16.038], [3.913, 1.796, 16.1], [1.191, 1.258, 16.398], [5.213, 7.318, 16.333], [4.131, 4.63, 17.026], [0.201, 10.607, 17.02], [5.484, 10.04, 17.255], [1.411, 4.091, 17.38], [6.856, 5.369, 17.548], [2.919, 11.333, 17.516], [5.036, 2.756, 17.661], [1.067, 8.748, 17.657], [7.242, 2.446, 17.84], [3.257, 8.428, 17.851], [7.239, 0.186, 17.899], [3.17, 6.157, 18.034], [1.177, 6.716, 18.333], [5.197, 0.719, 18.331], [3.061, 2.371, 18.678], [7.13, 8.365, 18.706], [5.053, 8.912, 19.008], [0.985, 2.847, 19.058], [4.958, 6.681, 19.155], [1.008, 0.611, 19.136], [7.182, 6.375, 19.458], [3.219, 0.35, 19.374], [5.27, 3.832, 19.501], [1.436, 9.744, 19.514], [6.87, 11.058, 19.666], [2.766, 5.152, 19.971], [8.046, 4.481, 19.964], [4.171, 10.545, 19.975], [3.047, 7.877, 20.793], [7.064, 1.788, 20.613], [4.354, 1.405, 20.97], [0.373, 7.132, 21.058], [5.804, 8.507, 21.041], [1.732, 2.556, 21.059], [3.902, 6.085, 21.497], [8.04, 12.022, 21.204], [6.093, 5.652, 21.493], [2.192, 11.706, 21.422], [5.947, 3.345, 21.406], [2.127, 9.468, 21.699]]}, "structure_relaxed_in_r2scan": {"lattice_angstrom": [[8.027, 0.0, 0.0], [0.0, 12.04, 0.0], [3.324, 3.316, 37.021]], "species": ["Pd", "Pd", "Pd", "B", "Pd", "B", "Pd", "B", "B", "Pd", "Pd", "Pd", "Pd", "Pd", "Pd", "Ge", "Ge", "B", "Pd", "Pd", "Pd", "Pd", "Pd", "Ge", "Pd", "Ge", "Pd", "Pd", "Pd", "Ge", "Pd", "Pd", "Ge", "Ge", "Ge", "Ge", "Ge", "Ge", "Ge", "Ge", "Ge", "Ge", "Ge", "Ge", "Ge", "Ge", "Ge", "Ge", "Ge", "Ge", "Ge", "Ge", "Ge", "Ge", "Ge", "Ge", "Ge", "Ge", "Ge", "Ge", "Ge", "Ge", "Ge", "Ge", "Ge", "Ge", "Ge", "Ge", "Ge", "Ge", "Ge", "Ge", "Ge", "Ge", "Ge", "Ge", "Ge", "Ge", "Ge", "Ge", "Ge", "Ge", "Ge", "Ge", "Ge", "Ge", "Ge", "Ge", "Ge", "Ge", "Ge", "Ge", "Ge", "Ge", "Ge", "Ge", "Ge", "Ge", "Ge", "Ge", "Ge", "Ge", "Ge", "Ge", "Ge", "Ge", "Ge", "Ge", "Ge", "Ge", "Ge", "Ge", "Ge", "Ge", "Ge", "Ge", "Ge", "Ge", "Ge", "Ge", "Pd", "Ge", "Ge", "Pd", "Pd", "Ge", "Pd", "Pd", "Ge", "Pd", "Pd", "Pd", "Pd", "Ge", "Ge", "Pd", "Pd", "Pd", "Pd", "Pd", "Pd", "B", "B", "Pd", "Pd", "B", "B", "Pd", "Pd", "Pd", "Pd", "B", "B", "Pd", "Pd", "B", "B", "Pd", "Pd", "Pd", "Pd", "Pd", "Pd", "Pd", "Pd", "Pd", "Pd", "Pd", "Pd", "B", "B", "Pd", "Pd", "B", "B", "Pd", "Pd", "Pd", "Pd", "B", "B", "Pd", "Pd", "B", "B", "Pd", "Pd", "Pd", "Pd", "Pd", "Pd", "Pd", "Pd", "Pd", "Pd", "Pd", "Pd", "B", "B", "Pd", "Pd", "B", "B"], "cartesian_positions_angstrom": [[4.762, 6.642, -15.132], [0.691, 0.699, -14.854], [2.737, 8.385, -14.627], [0.652, 8.947, -14.329], [4.389, 0.426, -14.369], [4.482, 2.622, -14.27], [0.636, 6.72, -14.275], [2.73, 6.203, -14.277], [6.58, 0.342, -14.229], [6.626, 2.442, -14.083], [1.172, 3.876, -13.887], [5.067, 9.556, -13.904], [7.497, 10.601, -13.497], [3.842, 4.51, -13.523], [6.505, 5.386, -13.326], [2.204, 12.062, -12.975], [7.017, 8.045, -12.8], [3.591, 8.858, -12.615], [3.613, 2.004, -12.306], [1.614, 9.514, -12.4], [2.674, 6.918, -12.262], [6.074, 0.526, -12.083], [0.717, 1.726, -11.821], [-0.003, 4.166, -11.819], [3.894, 10.794, -11.624], [4.616, 5.693, -11.503], [5.79, 3.513, -11.151], [5.017, 8.224, -11.177], [2.413, 4.266, -11.131], [0.065, 11.4, -11.171], [6.779, 6.062, -10.294], [7.686, 8.885, -10.471], [4.919, 1.547, -10.069], [1.309, 6.237, -10.066], [5.814, 10.53, -10.161], [2.338, 1.975, -9.906], [2.138, 10.067, -9.935], [6.08, 4.203, -8.746], [6.169, 7.789, -8.671], [2.062, 4.145, -8.568], [2.06, 8.02, -8.526], [1.962, 0.01, -8.466], [5.829, 0.044, -8.304], [8.025, 3.995, -7.206], [4.103, 4.078, -7.2], [4.129, 7.986, -7.189], [0.037, 8.053, -7.095], [7.962, 0.059, -7.081], [3.874, 12.006, -6.913], [4.012, 2.08, -5.685], [4.036, 6.02, -5.692], [4.015, 9.946, -5.656], [-0.001, 2.057, -5.678], [0.004, 5.998, -5.71], [-0.011, 10.058, -5.684], [6.02, 10.033, -4.257], [6.02, 2.007, -4.257], [6.02, 6.02, -4.257], [2.007, 10.033, -4.257], [2.007, 2.007, -4.257], [2.007, 6.02, -4.257], [6.02, 12.04, -2.838], [6.02, 4.013, -2.838], [6.02, 8.027, -2.838], [2.007, 12.04, -2.838], [2.007, 4.013, -2.838], [2.007, 8.027, -2.838], [0.0, 8.027, -1.419], [0.0, 0.0, -1.419], [0.0, 4.013, -1.419], [4.013, 8.027, -1.419], [4.013, 0.0, -1.419], [4.013, 4.013, -1.419], [0.0, 10.033, 0.0], [0.0, 2.007, 0.0], [0.0, 6.02, 0.0], [4.013, 10.033, 0.0], [4.013, 2.007, 0.0], [4.013, 6.02, 0.0], [2.007, 6.02, 1.419], [2.007, 10.033, 1.419], [2.007, 2.007, 1.419], [6.02, 6.02, 1.419], [6.02, 10.033, 1.419], [6.02, 2.007, 1.419], [2.007, 8.027, 2.838], [2.007, 12.04, 2.838], [2.007, 4.013, 2.838], [6.02, 8.027, 2.838], [6.02, 12.04, 2.838], [6.02, 4.013, 2.838], [4.013, 4.013, 4.257], [4.013, 8.027, 4.257], [4.013, 0.0, 4.257], [8.027, 4.013, 4.257], [8.027, 8.027, 4.257], [8.027, 0.0, 4.257], [4.023, 6.017, 5.675], [3.981, 10.038, 5.609], [4.03, 1.991, 5.75], [8.02, 6.036, 5.71], [8.012, 10.02, 5.633], [8.025, 1.998, 5.742], [5.976, 9.956, 6.97], [1.992, 10.014, 7.015], [2.03, 6.059, 7.1], [5.995, 6.024, 7.15], [2.008, 1.951, 7.206], [6.034, 2.012, 7.251], [6.03, 11.87, 8.494], [2.199, 8.092, 8.528], [2.12, 4.037, 8.512], [5.782, 8.053, 8.55], [1.992, 11.896, 8.607], [6.012, 4.076, 8.739], [7.957, 8.552, 9.564], [4.063, 11.112, 9.835], [7.933, 11.108, 9.915], [0.184, 4.513, 9.929], [3.95, 4.449, 10.122], [3.992, 8.528, 10.153], [1.104, 6.753, 10.938], [4.862, 1.29, 11.125], [6.94, 2.853, 11.285], [1.936, 11.672, 11.312], [1.247, 2.006, 11.881], [3.35, 6.159, 11.798], [7.167, 0.173, 12.027], [5.554, 8.357, 11.975], [7.844, 9.389, 12.0], [3.539, 3.172, 12.188], [4.598, 10.746, 12.288], [1.001, 4.604, 12.448], [2.31, 9.74, 12.858], [6.611, 4.438, 13.14], [1.267, 7.366, 13.337], [5.272, 1.434, 13.515], [6.577, 6.89, 13.642], [2.536, 0.964, 13.77], [3.95, 8.107, 13.846], [7.932, 2.242, 13.981], [2.296, 5.602, 13.97], [6.282, 11.633, 13.954], [4.442, 5.154, 14.192], [0.481, 11.184, 14.196], [0.286, 9.024, 14.28], [4.205, 2.972, 14.408], [6.272, 9.583, 14.42], [2.265, 3.602, 14.752], [0.152, 5.211, 15.116], [4.238, 11.232, 15.051], [6.12, 5.688, 15.539], [2.182, 11.732, 15.484], [6.088, 3.463, 15.608], [2.193, 9.468, 15.499], [0.272, 3.151, 15.892], [4.365, 9.187, 15.691], [6.545, 0.531, 15.876], [2.512, 6.57, 15.862], [7.998, 7.883, 15.987], [3.928, 1.809, 16.116], [1.203, 1.283, 16.39], [5.273, 7.376, 16.335], [4.119, 4.63, 17.052], [0.203, 10.607, 17.002], [5.483, 10.105, 17.259], [1.41, 4.119, 17.401], [6.879, 5.39, 17.551], [2.918, 11.348, 17.512], [5.068, 2.755, 17.645], [1.1, 8.758, 17.609], [7.259, 2.458, 17.855], [3.268, 8.468, 17.841], [7.211, 0.16, 17.906], [3.157, 6.194, 17.99], [1.189, 6.75, 18.372], [5.201, 0.735, 18.367], [3.049, 2.367, 18.68], [7.111, 8.354, 18.605], [5.077, 8.92, 18.987], [1.0, 2.846, 19.071], [4.945, 6.681, 19.128], [0.979, 0.607, 19.131], [7.165, 6.386, 19.457], [3.2, 0.338, 19.39], [5.27, 3.81, 19.5], [1.387, 9.744, 19.502], [6.85, 11.025, 19.666], [2.775, 5.112, 19.915], [8.063, 4.484, 19.963], [4.156, 10.531, 19.957], [3.027, 7.848, 20.767], [7.013, 1.779, 20.626], [4.316, 1.366, 20.984], [0.338, 7.16, 21.052], [5.83, 8.504, 20.994], [1.714, 2.525, 21.073], [3.847, 6.055, 21.488], [8.025, 12.004, 21.17], [6.074, 5.657, 21.455], [2.181, 11.694, 21.416], [5.978, 3.394, 21.389], [2.112, 9.471, 21.627]]}}, {"contact_face": "(110)", "contact_strains_percent": [3.6, -3.4], "area_angstrom2": 112.7, "formula": "B24Ge120Pd79", "electron_barrier_eV": 0.61, "hole_barrier_eV": 0.05, "interface_energy_J_per_m2": 0.39, "depth_of_the_deepest_atom_whose_bonding_differs_from_the_bulks_angstrom": 4.2, "k_mesh": [4, 2, 1], "largest_force_eV_per_angstrom": 0.078, "relaxation_settled": true, "thickest_mixed_layer_angstrom": 3.1, "contact_atoms": 103, "contact_atoms_over_3.6_angstrom_from_the_semiconductors": 43, "structure_from_the_learned_potential": {"lattice_angstrom": [[-8.027, -4.013, 0.0], [4.013, -12.04, 0.0], [-2.916, -3.207, 35.729]], "species": ["Pd", "Pd", "Pd", "B", "B", "B", "Pd", "Pd", "Pd", "Pd", "Pd", "B", "Pd", "B", "B", "Pd", "Pd", "Pd", "Pd", "Pd", "Pd", "Pd", "Pd", "Pd", "Ge", "Pd", "Pd", "Ge", "Ge", "Pd", "Ge", "Ge", "Pd", "Ge", "Ge", "Pd", "Pd", "Ge", "Ge", "Ge", "Ge", "Pd", "Ge", "Ge", "Ge", "Ge", "Ge", "Ge", "Ge", "Ge", "Ge", "Ge", "Ge", "Ge", "Ge", "Ge", "Ge", "Ge", "Ge", "Ge", "Ge", "Ge", "Ge", "Ge", "Ge", "Ge", "Ge", "Ge", "Ge", "Ge", "Ge", "Ge", "Ge", "Ge", "Ge", "Ge", "Ge", "Ge", "Ge", "Ge", "Ge", "Ge", "Ge", "Ge", "Ge", "Ge", "Ge", "Ge", "Ge", "Ge", "Ge", "Ge", "Ge", "Ge", "Ge", "Ge", "Ge", "Ge", "Ge", "Ge", "Ge", "Ge", "Ge", "Ge", "Ge", "Ge", "Ge", "Ge", "Ge", "Ge", "Ge", "Ge", "Ge", "Ge", "Ge", "Ge", "Ge", "Ge", "Ge", "Ge", "Ge", "Ge", "Ge", "Ge", "Ge", "Ge", "Ge", "Ge", "Ge", "Ge", "Ge", "Ge", "Ge", "Ge", "Ge", "Ge", "Ge", "Ge", "Ge", "Ge", "Ge", "Ge", "Pd", "Ge", "Pd", "Pd", "Pd", "Pd", "Pd", "Ge", "Pd", "Ge", "Pd", "Ge", "Ge", "Pd", "Ge", "Pd", "Ge", "Ge", "Pd", "Pd", "Pd", "Ge", "Pd", "Pd", "Pd", "Pd", "B", "B", "Pd", "Pd", "Pd", "Pd", "B", "B", "B", "Pd", "B", "Pd", "Pd", "Pd", "Pd", "Pd", "B", "B", "B", "Pd", "Pd", "Pd", "Pd", "Pd", "Pd", "B", "B", "B", "Pd", "Pd", "Pd", "Pd", "Pd", "Pd", "Pd", "Pd", "Pd", "Pd", "Pd", "Pd", "B", "B", "B", "Pd", "Pd", "Pd", "Pd", "Pd", "Pd", "B", "B", "B", "Pd", "Pd", "Pd"], "cartesian_positions_angstrom": [[-4.28, -5.029, -15.104], [1.016, -11.718, -15.122], [-5.779, -10.33, -15.136], [-1.799, -1.723, -15.088], [-4.486, -12.525, -15.096], [-3.064, -7.108, -15.038], [0.367, -2.693, -14.771], [-2.242, -13.417, -14.771], [-0.91, -7.996, -14.624], [-6.792, -4.078, -14.287], [-1.419, -10.758, -14.281], [-4.968, -3.07, -14.195], [-0.11, -5.368, -14.119], [-6.281, -8.39, -14.099], [0.43, -9.81, -14.102], [3.125, -10.295, -14.014], [-3.568, -8.963, -14.079], [-2.255, -3.46, -13.875], [-3.993, -11.667, -13.222], [-1.257, -0.963, -13.134], [-2.729, -6.346, -13.008], [1.304, -8.368, -12.871], [-5.863, -6.696, -12.605], [-4.554, -4.076, -12.425], [-0.334, -3.426, -12.344], [0.662, -11.082, -12.315], [-5.964, -9.629, -12.339], [0.557, -13.736, -12.174], [-0.366, -6.72, -12.048], [-2.136, -13.898, -11.985], [-1.776, -11.457, -11.953], [-7.08, -4.349, -11.888], [-1.522, -8.96, -11.886], [-4.684, -13.53, -11.736], [-3.943, -8.206, -11.832], [-0.096, -1.97, -10.398], [-0.003, -4.924, -10.374], [-2.531, -6.012, -10.202], [1.494, -10.094, -10.112], [-5.334, -6.076, -10.106], [-5.329, -10.109, -9.978], [-3.902, -15.076, -9.906], [-2.707, -10.093, -9.833], [-2.707, -1.996, -9.817], [-1.374, -14.023, -9.667], [-2.008, -4.053, -8.673], [-2.081, -7.98, -8.634], [1.981, -8.089, -8.644], [1.984, -12.029, -8.583], [-5.886, -4.152, -8.544], [-5.91, -8.054, -8.639], [-1.992, -12.01, -8.399], [0.037, -4.019, -7.243], [-0.032, -7.959, -7.211], [4.054, -12.064, -7.166], [-3.998, -8.031, -7.068], [-4.071, -12.143, -7.099], [-3.928, -4.043, -7.038], [0.036, -11.921, -7.022], [-4.008, -6.045, -5.639], [-4.005, -1.97, -5.681], [0.0, -9.913, -5.67], [-0.002, -5.987, -5.73], [0.002, -2.042, -5.729], [-4.013, -14.11, -5.67], [-4.023, -10.079, -5.696], [-2.007, -10.033, -4.257], [-2.007, -6.02, -4.257], [-2.007, -2.007, -4.257], [2.007, -10.033, -4.257], [2.007, -6.02, -4.257], [-6.02, -6.02, -4.257], [-2.007, -14.047, -4.257], [-2.007, -8.027, -2.838], [-2.007, -4.013, -2.838], [2.007, -12.04, -2.838], [2.007, -8.027, -2.838], [-6.02, -8.027, -2.838], [-6.02, -4.013, -2.838], [-2.007, -12.04, -2.838], [0.0, -12.04, -1.419], [0.0, -8.027, -1.419], [0.0, -4.013, -1.419], [0.0, 0.0, -1.419], [-4.013, -12.04, -1.419], [-4.013, -8.027, -1.419], [-4.013, -4.013, -1.419], [0.0, -10.033, 0.0], [0.0, -6.02, 0.0], [0.0, -2.007, 0.0], [-4.013, -14.047, 0.0], [-4.013, -10.033, 0.0], [-4.013, -6.02, 0.0], [-4.013, -2.007, 0.0], [-2.007, -2.007, 1.419], [2.007, -10.033, 1.419], [2.007, -6.02, 1.419], [-6.02, -6.02, 1.419], [-2.007, -14.047, 1.419], [-2.007, -10.033, 1.419], [-2.007, -6.02, 1.419], [2.007, -12.04, 2.838], [2.007, -8.027, 2.838], [-6.02, -8.027, 2.838], [-6.02, -4.013, 2.838], [-2.007, -12.04, 2.838], [-2.007, -8.027, 2.838], [-2.007, -4.013, 2.838], [0.0, -4.013, 4.257], [0.0, 0.0, 4.257], [-4.013, -12.04, 4.257], [-4.013, -8.027, 4.257], [-4.013, -4.013, 4.257], [0.0, -12.04, 4.257], [0.0, -8.027, 4.257], [-0.012, -2.019, 5.739], [-3.991, -14.05, 5.707], [-4.067, -10.03, 5.678], [-3.977, -6.031, 5.659], [-4.041, -1.999, 5.632], [0.039, -10.038, 5.663], [-0.033, -6.001, 5.738], [-2.008, -10.037, 7.002], [-5.942, -5.989, 7.108], [-1.96, -14.007, 7.128], [1.983, -6.01, 7.189], [2.03, -10.06, 7.134], [-2.116, -2.085, 7.11], [-2.059, -5.967, 7.195], [-1.912, -8.091, 8.449], [-5.959, -7.963, 8.602], [-1.929, -11.947, 8.516], [1.859, -12.114, 8.498], [2.066, -8.056, 8.596], [-5.702, -3.951, 8.56], [-2.622, -3.983, 8.644], [0.047, -0.687, 9.519], [-3.867, -8.18, 9.917], [0.036, -8.177, 9.974], [-3.889, -12.408, 9.951], [-0.076, -11.762, 10.162], [0.38, -3.059, 10.221], [-4.496, -4.037, 10.689], [-3.002, -6.072, 11.045], [-3.066, -14.819, 10.863], [-1.745, -3.872, 10.868], [-0.531, -6.379, 11.486], [2.26, -12.075, 11.14], [2.184, -7.435, 11.581], [-3.915, -9.913, 11.746], [-5.553, -6.89, 11.644], [-0.815, -13.691, 11.637], [0.393, -9.85, 11.674], [2.884, -9.868, 11.909], [-6.544, -9.131, 12.595], [-0.234, -1.924, 12.534], [-6.171, -4.543, 12.448], [-3.001, -12.51, 12.453], [-1.971, -7.461, 13.268], [-1.669, -10.361, 12.987], [-0.993, -4.525, 13.438], [-3.695, -5.402, 13.333], [-4.296, -8.314, 13.773], [1.755, -12.436, 13.529], [-3.052, -2.683, 13.125], [0.446, -7.254, 13.979], [2.875, -9.091, 14.191], [-0.728, -12.66, 14.161], [0.05, -2.981, 14.357], [-2.628, -13.615, 14.226], [-6.146, -6.067, 14.418], [0.409, -10.147, 14.547], [-5.378, -3.342, 14.532], [-6.778, -8.698, 15.1], [1.201, -8.397, 15.441], [-3.096, -4.064, 14.953], [2.544, -10.99, 15.239], [-3.017, -11.651, 15.203], [-4.083, -9.69, 15.293], [-0.498, -0.96, 15.292], [-1.923, -6.289, 15.43], [-1.17, -3.566, 15.984], [-2.036, -9.144, 15.406], [-3.489, -14.492, 15.887], [-6.384, -4.502, 16.014], [-0.199, -5.552, 16.37], [-0.965, -11.153, 15.935], [-4.256, -5.315, 16.288], [-5.464, -10.927, 16.188], [1.1, -12.127, 16.273], [-4.51, -8.218, 16.723], [2.144, -9.591, 16.895], [-3.59, -2.712, 16.64], [-1.786, -1.777, 17.207], [-3.044, -6.887, 17.228], [-4.044, -12.481, 17.052], [-6.812, -6.358, 17.082], [-0.014, -7.643, 16.959], [-1.539, -12.887, 17.122], [1.05, -5.106, 17.961], [-0.489, -10.327, 17.835], [-5.939, -3.696, 17.928], [-0.638, -0.091, 17.953], [-1.75, -5.422, 18.008], [-3.239, -10.687, 17.85], [-0.87, -2.857, 18.799], [-2.18, -8.179, 18.677], [-3.599, -13.53, 18.816], [-6.234, -7.352, 18.872], [0.423, -8.654, 18.86], [-0.915, -14.077, 18.791], [0.876, -13.042, 18.922], [-4.413, -6.341, 18.93], [2.266, -7.622, 18.964], [-3.563, -3.689, 19.429], [-4.774, -9.022, 19.586], [1.736, -10.355, 19.555], [-1.201, -4.691, 19.896], [-2.667, -10.023, 19.778], [-3.894, -15.439, 19.801], [-6.778, -5.443, 19.973], [-0.12, -6.732, 20.048], [-1.486, -12.081, 19.968]]}, "structure_relaxed_in_r2scan": {"lattice_angstrom": [[-8.027, -4.013, 0.0], [4.013, -12.04, 0.0], [-2.923, -3.194, 35.696]], "species": ["Pd", "Pd", "Pd", "B", "B", "B", "Pd", "Pd", "Pd", "Pd", "Pd", "B", "Pd", "B", "B", "Pd", "Pd", "Pd", "Pd", "Pd", "Pd", "Pd", "Pd", "Pd", "Ge", "Pd", "Pd", "Ge", "Ge", "Pd", "Ge", "Ge", "Pd", "Ge", "Ge", "Pd", "Pd", "Ge", "Ge", "Ge", "Ge", "Pd", "Ge", "Ge", "Ge", "Ge", "Ge", "Ge", "Ge", "Ge", "Ge", "Ge", "Ge", "Ge", "Ge", "Ge", "Ge", "Ge", "Ge", "Ge", "Ge", "Ge", "Ge", "Ge", "Ge", "Ge", "Ge", "Ge", "Ge", "Ge", "Ge", "Ge", "Ge", "Ge", "Ge", "Ge", "Ge", "Ge", "Ge", "Ge", "Ge", "Ge", "Ge", "Ge", "Ge", "Ge", "Ge", "Ge", "Ge", "Ge", "Ge", "Ge", "Ge", "Ge", "Ge", "Ge", "Ge", "Ge", "Ge", "Ge", "Ge", "Ge", "Ge", "Ge", "Ge", "Ge", "Ge", "Ge", "Ge", "Ge", "Ge", "Ge", "Ge", "Ge", "Ge", "Ge", "Ge", "Ge", "Ge", "Ge", "Ge", "Ge", "Ge", "Ge", "Ge", "Ge", "Ge", "Ge", "Ge", "Ge", "Ge", "Ge", "Ge", "Ge", "Ge", "Ge", "Ge", "Ge", "Ge", "Ge", "Ge", "Ge", "Pd", "Ge", "Pd", "Pd", "Pd", "Pd", "Pd", "Ge", "Pd", "Ge", "Pd", "Ge", "Ge", "Pd", "Ge", "Pd", "Ge", "Ge", "Pd", "Pd", "Pd", "Ge", "Pd", "Pd", "Pd", "Pd", "B", "B", "Pd", "Pd", "Pd", "Pd", "B", "B", "B", "Pd", "B", "Pd", "Pd", "Pd", "Pd", "Pd", "B", "B", "B", "Pd", "Pd", "Pd", "Pd", "Pd", "Pd", "B", "B", "B", "Pd", "Pd", "Pd", "Pd", "Pd", "Pd", "Pd", "Pd", "Pd", "Pd", "Pd", "Pd", "B", "B", "B", "Pd", "Pd", "Pd", "Pd", "Pd", "Pd", "B", "B", "B", "Pd", "Pd", "Pd"], "cartesian_positions_angstrom": [[-4.318, -5.022, -15.124], [1.032, -11.722, -15.146], [-5.721, -10.309, -15.128], [-1.811, -1.719, -15.095], [-4.497, -12.495, -15.085], [-3.111, -7.095, -14.973], [0.382, -2.681, -14.776], [-2.264, -13.44, -14.82], [-0.879, -8.017, -14.547], [-6.785, -4.074, -14.29], [-1.402, -10.778, -14.256], [-4.938, -3.074, -14.193], [-0.076, -5.376, -14.156], [-6.25, -8.368, -14.073], [0.475, -9.826, -14.113], [3.121, -10.304, -14.027], [-3.56, -8.946, -13.985], [-2.252, -3.502, -13.921], [-4.017, -11.701, -13.176], [-1.288, -0.995, -13.14], [-2.714, -6.342, -12.982], [1.312, -8.426, -12.777], [-5.879, -6.674, -12.609], [-4.524, -4.069, -12.433], [-0.375, -3.512, -12.367], [0.645, -11.077, -12.303], [-5.989, -9.636, -12.319], [0.542, -13.742, -12.119], [-0.364, -6.752, -12.075], [-2.1, -13.866, -12.057], [-1.808, -11.419, -11.917], [-7.076, -4.324, -11.906], [-1.588, -8.945, -11.829], [-4.622, -13.651, -11.72], [-3.993, -8.154, -11.734], [-0.013, -2.044, -10.489], [-0.04, -4.954, -10.385], [-2.569, -5.99, -10.199], [1.553, -10.114, -10.09], [-5.344, -6.097, -10.085], [-5.295, -10.128, -9.966], [-3.916, -15.222, -9.858], [-2.694, -10.064, -9.763], [-2.534, -1.994, -9.821], [-1.403, -14.022, -9.716], [-2.027, -4.066, -8.626], [-2.084, -7.932, -8.605], [1.978, -8.085, -8.645], [1.947, -12.035, -8.511], [-5.882, -4.154, -8.548], [-5.924, -8.079, -8.618], [-2.002, -12.022, -8.407], [0.037, -4.029, -7.208], [-0.028, -7.964, -7.196], [4.043, -12.049, -7.134], [-4.004, -8.032, -7.051], [-4.081, -12.145, -7.102], [-3.953, -4.047, -7.018], [-0.006, -11.937, -6.996], [-4.013, -6.047, -5.628], [-4.011, -1.982, -5.672], [0.001, -9.921, -5.662], [-0.003, -6.0, -5.709], [0.004, -2.044, -5.722], [-4.011, -14.096, -5.66], [-4.021, -10.083, -5.698], [-2.007, -10.033, -4.257], [-2.007, -6.02, -4.257], [-2.007, -2.007, -4.257], [2.007, -10.033, -4.257], [2.007, -6.02, -4.257], [-6.02, -6.02, -4.257], [-2.007, -14.047, -4.257], [-2.007, -8.027, -2.838], [-2.007, -4.013, -2.838], [2.007, -12.04, -2.838], [2.007, -8.027, -2.838], [-6.02, -8.027, -2.838], [-6.02, -4.013, -2.838], [-2.007, -12.04, -2.838], [0.0, -12.04, -1.419], [0.0, -8.027, -1.419], [0.0, -4.013, -1.419], [0.0, 0.0, -1.419], [-4.013, -12.04, -1.419], [-4.013, -8.027, -1.419], [-4.013, -4.013, -1.419], [0.0, -10.033, 0.0], [0.0, -6.02, 0.0], [0.0, -2.007, 0.0], [-4.013, -14.047, 0.0], [-4.013, -10.033, 0.0], [-4.013, -6.02, 0.0], [-4.013, -2.007, 0.0], [-2.007, -2.007, 1.419], [2.007, -10.033, 1.419], [2.007, -6.02, 1.419], [-6.02, -6.02, 1.419], [-2.007, -14.047, 1.419], [-2.007, -10.033, 1.419], [-2.007, -6.02, 1.419], [2.007, -12.04, 2.838], [2.007, -8.027, 2.838], [-6.02, -8.027, 2.838], [-6.02, -4.013, 2.838], [-2.007, -12.04, 2.838], [-2.007, -8.027, 2.838], [-2.007, -4.013, 2.838], [0.0, -4.013, 4.257], [0.0, 0.0, 4.257], [-4.013, -12.04, 4.257], [-4.013, -8.027, 4.257], [-4.013, -4.013, 4.257], [0.0, -12.04, 4.257], [0.0, -8.027, 4.257], [-0.029, -2.026, 5.718], [-4.015, -14.047, 5.692], [-4.03, -10.03, 5.659], [-3.982, -6.028, 5.669], [-4.033, -2.008, 5.631], [0.044, -10.042, 5.67], [-0.026, -6.009, 5.713], [-1.994, -10.02, 7.019], [-5.982, -6.014, 7.083], [-1.984, -14.02, 7.085], [2.012, -6.033, 7.112], [2.027, -10.093, 7.155], [-2.104, -2.132, 7.112], [-2.034, -5.962, 7.183], [-1.923, -8.063, 8.46], [-5.942, -8.017, 8.529], [-1.934, -11.974, 8.478], [1.878, -12.167, 8.501], [2.066, -8.043, 8.556], [-5.863, -3.974, 8.503], [-2.516, -4.021, 8.676], [0.024, -0.914, 9.617], [-3.901, -8.189, 9.92], [0.041, -8.159, 9.95], [-3.88, -12.574, 9.854], [-0.078, -11.878, 10.113], [0.492, -3.342, 10.323], [-4.42, -4.128, 10.428], [-2.885, -6.151, 11.205], [-2.996, -14.919, 10.738], [-1.75, -3.851, 10.954], [-0.44, -6.394, 11.536], [2.239, -12.21, 11.143], [2.241, -7.526, 11.507], [-3.944, -9.872, 11.764], [-5.38, -6.848, 11.683], [-0.584, -13.873, 11.71], [0.514, -9.935, 11.518], [2.977, -9.983, 11.822], [-6.41, -9.115, 12.577], [-0.029, -1.858, 12.423], [-6.009, -4.434, 12.412], [-3.057, -12.604, 12.395], [-1.671, -7.911, 13.31], [-1.607, -10.55, 12.512], [-0.856, -4.462, 13.386], [-3.659, -5.015, 13.216], [-4.133, -8.242, 13.798], [1.657, -11.986, 13.553], [-2.777, -2.391, 13.469], [0.532, -7.044, 14.067], [2.763, -9.117, 14.127], [-0.85, -12.51, 14.074], [0.098, -2.878, 14.302], [-2.69, -13.56, 14.214], [-6.07, -5.966, 14.382], [0.047, -9.886, 14.502], [-5.364, -3.22, 14.589], [-6.716, -8.583, 15.084], [1.218, -8.349, 15.439], [-3.13, -3.96, 15.008], [2.574, -10.954, 15.243], [-3.122, -11.591, 15.225], [-4.197, -9.592, 15.333], [-0.483, -0.918, 15.276], [-1.933, -6.265, 15.237], [-1.183, -3.519, 15.909], [-2.232, -9.033, 15.809], [-3.529, -14.419, 15.892], [-6.374, -4.492, 15.985], [-0.21, -5.512, 16.251], [-1.087, -11.041, 15.932], [-4.21, -5.287, 16.263], [-5.515, -10.872, 16.266], [1.027, -12.035, 16.162], [-4.628, -8.153, 16.822], [2.1, -9.538, 16.883], [-3.57, -2.644, 16.693], [-1.778, -1.677, 17.143], [-2.978, -6.982, 17.087], [-4.046, -12.47, 17.062], [-6.81, -6.339, 17.047], [-0.073, -7.607, 16.939], [-1.554, -12.851, 17.093], [0.947, -5.087, 17.94], [-0.498, -10.31, 17.844], [-5.945, -3.689, 17.882], [-0.677, -0.017, 17.917], [-1.806, -5.414, 17.889], [-3.271, -10.69, 17.928], [-0.915, -2.808, 18.73], [-2.235, -8.145, 18.721], [-3.6, -13.508, 18.816], [-6.177, -7.388, 18.794], [0.464, -8.643, 18.806], [-0.882, -14.083, 18.717], [0.854, -12.964, 18.868], [-4.402, -6.312, 18.912], [2.276, -7.612, 19.01], [-3.555, -3.673, 19.397], [-4.832, -9.018, 19.594], [1.761, -10.329, 19.559], [-1.216, -4.688, 19.784], [-2.619, -10.038, 19.807], [-3.887, -15.431, 19.777], [-6.795, -5.437, 19.912], [-0.124, -6.737, 20.01], [-1.483, -12.042, 19.96]]}}, {"contact_face": "(110)", "contact_strains_percent": [3.6, -3.4], "area_angstrom2": 112.7, "formula": "B24Ge120Pd79", "electron_barrier_eV": 0.64, "hole_barrier_eV": 0.01, "interface_energy_J_per_m2": 0.32, "depth_of_the_deepest_atom_whose_bonding_differs_from_the_bulks_angstrom": 4.2, "k_mesh": [6, 2, 1], "largest_force_eV_per_angstrom": 0.065, "relaxation_settled": true, "thickest_mixed_layer_angstrom": 3.4, "contact_atoms": 103, "contact_atoms_over_3.6_angstrom_from_the_semiconductors": 46, "structure_from_the_learned_potential": {"lattice_angstrom": [[4.013, 4.013, 0.0], [-16.053, 12.04, 0.0], [3.926, -4.397, 35.927]], "species": ["B", "Pd", "Pd", "Pd", "B", "B", "B", "Pd", "Pd", "Pd", "B", "Pd", "Pd", "B", "Pd", "Pd", "Pd", "Pd", "Ge", "Ge", "Pd", "Pd", "Pd", "Pd", "Pd", "Pd", "Pd", "Ge", "Pd", "Ge", "Ge", "Ge", "Ge", "Ge", "Ge", "Pd", "Pd", "Ge", "Pd", "Pd", "Ge", "Ge", "Pd", "Ge", "Ge", "Ge", "Ge", "Ge", "Ge", "Ge", "Ge", "Ge", "Ge", "Ge", "Ge", "Ge", "Ge", "Ge", "Ge", "Ge", "Ge", "Ge", "Ge", "Ge", "Ge", "Ge", "Ge", "Ge", "Ge", "Ge", "Ge", "Ge", "Ge", "Ge", "Ge", "Ge", "Ge", "Ge", "Ge", "Ge", "Ge", "Ge", "Ge", "Ge", "Ge", "Ge", "Ge", "Ge", "Ge", "Ge", "Ge", "Ge", "Ge", "Ge", "Ge", "Ge", "Ge", "Ge", "Ge", "Ge", "Ge", "Ge", "Ge", "Ge", "Ge", "Ge", "Ge", "Ge", "Ge", "Ge", "Ge", "Ge", "Ge", "Ge", "Ge", "Ge", "Ge", "Ge", "Ge", "Ge", "Ge", "Ge", "Ge", "Ge", "Ge", "Ge", "Ge", "Ge", "Ge", "Ge", "Ge", "Ge", "Ge", "Ge", "Ge", "Ge", "Ge", "Ge", "Ge", "Ge", "Ge", "Ge", "Ge", "Pd", "Ge", "Pd", "Pd", "Ge", "Pd", "Ge", "Ge", "Pd", "Pd", "Ge", "Ge", "Pd", "Pd", "Ge", "Ge", "Pd", "Pd", "Pd", "Pd", "Pd", "Pd", "Pd", "Pd", "Pd", "B", "Pd", "B", "B", "Pd", "Pd", "Pd", "B", "B", "Pd", "B", "Pd", "Pd", "Pd", "Pd", "Pd", "B", "B", "B", "Pd", "Pd", "Pd", "Pd", "Pd", "Pd", "Pd", "Pd", "Pd", "B", "B", "B", "Pd", "Pd", "Pd", "Pd", "Pd", "Pd", "B", "B", "B", "Pd", "Pd", "Pd", "Pd", "Pd", "Pd", "Pd", "Pd", "Pd", "B", "B", "B", "Pd", "Pd", "Pd"], "cartesian_positions_angstrom": [[-2.518, 4.766, -15.238], [-6.612, 5.539, -15.122], [-11.465, 9.636, -15.177], [-0.885, 1.597, -14.918], [3.152, 3.37, -14.94], [-7.5, 11.385, -15.091], [-2.171, 7.421, -15.008], [-5.968, 9.684, -14.787], [-11.435, 13.646, -14.565], [-0.788, 5.684, -14.407], [-5.925, 7.506, -14.543], [-13.12, 11.437, -14.151], [-7.983, 7.721, -14.404], [-10.934, 11.505, -14.099], [-3.618, 6.098, -13.957], [-8.912, 10.216, -13.932], [1.861, 2.044, -13.764], [-2.703, 3.401, -13.756], [-0.286, 3.308, -13.186], [-4.193, 8.544, -13.26], [-12.042, 15.827, -12.942], [-1.64, 7.981, -13.012], [-6.684, 11.963, -13.131], [-9.465, 12.767, -12.845], [1.469, 4.855, -12.652], [-5.921, 6.738, -12.54], [-11.284, 10.602, -12.17], [-13.729, 12.404, -12.021], [-6.653, 9.381, -12.057], [-8.484, 7.736, -12.033], [-11.44, 13.778, -11.739], [-8.5, 10.884, -11.573], [-3.892, 5.346, -11.572], [-0.118, 6.51, -11.634], [-0.442, 1.689, -11.209], [-3.991, 9.566, -11.071], [2.014, 2.594, -10.786], [-9.084, 13.706, -10.435], [-15.269, 11.791, -10.164], [-12.369, 12.076, -9.964], [-1.935, 5.798, -10.02], [-10.214, 10.104, -9.913], [1.525, 5.662, -9.947], [-5.883, 5.95, -9.949], [-5.99, 9.885, -9.764], [-2.034, 3.7, -8.652], [-2.05, 7.879, -8.609], [-9.923, 12.157, -8.575], [-10.049, 8.013, -8.55], [1.958, 3.68, -8.474], [-14.066, 13.132, -8.41], [-5.986, 7.883, -8.406], [-12.011, 12.206, -7.195], [-4.018, 3.954, -7.179], [4.023, 4.079, -7.174], [-0.092, 3.982, -7.125], [-8.046, 7.99, -7.094], [-7.987, 12.06, -7.057], [-3.968, 7.963, -7.057], [-12.046, 10.127, -5.732], [-4.017, 10.0, -5.67], [-8.025, 10.02, -5.674], [-0.012, 6.003, -5.705], [-4.007, 5.942, -5.684], [-11.988, 14.138, -5.686], [-0.033, 2.02, -5.667], [-6.02, 10.033, -4.257], [-2.007, 6.02, -4.257], [-6.02, 6.02, -4.257], [-14.047, 14.047, -4.257], [-2.007, 2.007, -4.257], [-10.033, 10.033, -4.257], [-10.033, 14.047, -4.257], [-10.033, 8.027, -2.838], [-2.007, 8.027, -2.838], [-6.02, 8.027, -2.838], [2.007, 4.013, -2.838], [-2.007, 4.013, -2.838], [-10.033, 12.04, -2.838], [-14.047, 12.04, -2.838], [-4.013, 8.027, -1.419], [0.0, 4.013, -1.419], [-4.013, 4.013, -1.419], [-12.04, 12.04, -1.419], [-12.04, 16.053, -1.419], [-8.027, 8.027, -1.419], [-8.027, 12.04, -1.419], [-4.013, 10.033, 0.0], [0.0, 6.02, 0.0], [-4.013, 6.02, 0.0], [-12.04, 14.047, 0.0], [0.0, 2.007, 0.0], [-8.027, 10.033, 0.0], [-12.04, 10.033, 0.0], [-2.007, 6.02, 1.419], [-14.047, 14.047, 1.419], [-2.007, 2.007, 1.419], [-10.033, 10.033, 1.419], [-10.033, 14.047, 1.419], [-6.02, 6.02, 1.419], [-6.02, 10.033, 1.419], [-2.007, 8.027, 2.838], [2.007, 4.013, 2.838], [-2.007, 4.013, 2.838], [-10.033, 12.04, 2.838], [-14.047, 12.04, 2.838], [-6.02, 8.027, 2.838], [-10.033, 8.027, 2.838], [0.0, 4.013, 4.257], [-12.04, 12.04, 4.257], [-12.04, 16.053, 4.257], [-8.027, 8.027, 4.257], [-8.027, 12.04, 4.257], [-4.013, 4.013, 4.257], [-4.013, 8.027, 4.257], [0.012, 6.001, 5.662], [-12.063, 14.056, 5.69], [0.024, 1.995, 5.73], [-8.001, 10.045, 5.679], [-12.051, 10.04, 5.757], [-4.028, 6.01, 5.636], [-4.068, 10.041, 5.665], [-2.023, 5.918, 7.028], [-6.055, 5.982, 7.009], [-2.025, 1.893, 7.12], [-6.032, 10.079, 7.16], [-9.955, 10.088, 7.153], [-14.008, 14.046, 7.203], [-10.121, 14.113, 7.184], [-2.052, 7.953, 8.378], [-2.067, 3.921, 8.452], [-5.981, 7.968, 8.45], [-10.095, 12.09, 8.614], [-9.953, 8.08, 8.633], [-14.075, 12.097, 8.711], [2.021, 3.983, 8.702], [-8.041, 12.95, 9.777], [-4.112, 4.033, 9.812], [-4.021, 7.763, 9.912], [-0.149, 3.948, 9.971], [-12.052, 11.535, 10.127], [-7.875, 7.882, 10.052], [-0.009, 0.459, 10.191], [-6.434, 5.804, 10.252], [-0.544, 6.077, 11.21], [-10.206, 7.794, 11.287], [-3.773, 5.782, 11.433], [-6.425, 9.337, 11.615], [-0.646, 2.356, 11.761], [-11.361, 14.929, 11.996], [-8.598, 12.182, 12.15], [-11.064, 12.454, 12.285], [-4.273, 8.427, 12.254], [-10.046, 9.955, 12.521], [1.409, 3.664, 12.556], [-12.973, 10.564, 12.624], [-7.509, 7.206, 12.557], [-5.883, 5.15, 12.571], [-2.192, 4.16, 12.674], [0.793, 5.935, 13.283], [-2.01, 6.721, 13.257], [-7.692, 10.319, 13.47], [-13.019, 14.179, 13.592], [-14.817, 11.972, 14.226], [-9.583, 8.103, 14.216], [-4.141, 4.47, 14.264], [-5.387, 6.987, 14.372], [0.331, 2.606, 14.5], [-12.932, 10.815, 14.676], [-10.817, 10.613, 14.73], [-7.604, 6.928, 14.629], [-1.716, 2.601, 14.813], [-8.68, 12.603, 14.761], [-3.135, 8.818, 14.859], [2.431, 4.537, 14.987], [-12.18, 14.896, 15.477], [-6.975, 11.034, 15.427], [-1.327, 4.699, 15.07], [-1.431, 6.981, 15.285], [-7.072, 8.71, 15.581], [-12.266, 12.61, 15.666], [-4.896, 10.383, 16.174], [0.618, 6.41, 16.044], [-10.113, 14.319, 16.314], [-4.831, 8.152, 16.118], [0.619, 4.152, 16.135], [-10.197, 12.111, 16.354], [-3.324, 6.385, 16.196], [2.105, 2.359, 16.586], [-8.724, 10.523, 16.58], [-5.235, 4.234, 16.943], [-15.76, 12.268, 17.135], [-10.582, 8.336, 17.038], [-6.18, 6.76, 17.197], [-0.82, 2.792, 17.022], [-11.571, 10.835, 17.552], [-8.512, 8.539, 17.438], [-3.246, 4.628, 17.393], [-13.609, 12.389, 17.435], [-3.976, 8.496, 18.018], [1.441, 4.522, 18.086], [-9.266, 12.56, 18.314], [-6.703, 9.428, 18.221], [-1.333, 5.365, 17.882], [-11.958, 13.47, 18.416], [-6.307, 5.595, 18.954], [-0.768, 1.495, 18.659], [-11.608, 9.602, 19.257], [-8.394, 7.122, 18.987], [-3.092, 3.114, 18.833], [-13.784, 11.187, 19.244], [-9.448, 9.703, 19.308], [-4.144, 5.688, 19.129], [1.399, 1.779, 19.194], [-7.195, 11.576, 19.893], [-1.931, 7.501, 19.543], [-12.546, 15.762, 19.914], [-5.777, 9.806, 20.101], [-0.489, 5.794, 19.762], [-11.068, 13.69, 20.331], [-5.757, 7.606, 20.144], [-0.593, 3.369, 19.886], [-11.13, 11.54, 20.414]]}, "structure_relaxed_in_r2scan": {"lattice_angstrom": [[4.013, 4.013, 0.0], [-16.053, 12.04, 0.0], [3.926, -4.338, 35.962]], "species": ["B", "Pd", "Pd", "Pd", "B", "B", "B", "Pd", "Pd", "Pd", "B", "Pd", "Pd", "B", "Pd", "Pd", "Pd", "Pd", "Ge", "Ge", "Pd", "Pd", "Pd", "Pd", "Pd", "Pd", "Pd", "Ge", "Pd", "Ge", "Ge", "Ge", "Ge", "Ge", "Ge", "Pd", "Pd", "Ge", "Pd", "Pd", "Ge", "Ge", "Pd", "Ge", "Ge", "Ge", "Ge", "Ge", "Ge", "Ge", "Ge", "Ge", "Ge", "Ge", "Ge", "Ge", "Ge", "Ge", "Ge", "Ge", "Ge", "Ge", "Ge", "Ge", "Ge", "Ge", "Ge", "Ge", "Ge", "Ge", "Ge", "Ge", "Ge", "Ge", "Ge", "Ge", "Ge", "Ge", "Ge", "Ge", "Ge", "Ge", "Ge", "Ge", "Ge", "Ge", "Ge", "Ge", "Ge", "Ge", "Ge", "Ge", "Ge", "Ge", "Ge", "Ge", "Ge", "Ge", "Ge", "Ge", "Ge", "Ge", "Ge", "Ge", "Ge", "Ge", "Ge", "Ge", "Ge", "Ge", "Ge", "Ge", "Ge", "Ge", "Ge", "Ge", "Ge", "Ge", "Ge", "Ge", "Ge", "Ge", "Ge", "Ge", "Ge", "Ge", "Ge", "Ge", "Ge", "Ge", "Ge", "Ge", "Ge", "Ge", "Ge", "Ge", "Ge", "Ge", "Ge", "Ge", "Ge", "Ge", "Ge", "Pd", "Ge", "Pd", "Pd", "Ge", "Pd", "Ge", "Ge", "Pd", "Pd", "Ge", "Ge", "Pd", "Pd", "Ge", "Ge", "Pd", "Pd", "Pd", "Pd", "Pd", "Pd", "Pd", "Pd", "Pd", "B", "Pd", "B", "B", "Pd", "Pd", "Pd", "B", "B", "Pd", "B", "Pd", "Pd", "Pd", "Pd", "Pd", "B", "B", "B", "Pd", "Pd", "Pd", "Pd", "Pd", "Pd", "Pd", "Pd", "Pd", "B", "B", "B", "Pd", "Pd", "Pd", "Pd", "Pd", "Pd", "B", "B", "B", "Pd", "Pd", "Pd", "Pd", "Pd", "Pd", "Pd", "Pd", "Pd", "B", "B", "B", "Pd", "Pd", "Pd"], "cartesian_positions_angstrom": [[-2.523, 4.732, -15.255], [-6.673, 5.504, -15.146], [-11.485, 9.637, -15.274], [-0.877, 1.558, -14.972], [3.206, 3.315, -14.925], [-7.541, 11.348, -15.106], [-2.15, 7.363, -14.998], [-5.802, 9.675, -14.71], [-11.396, 13.635, -14.557], [-0.763, 5.637, -14.44], [-5.876, 7.499, -14.526], [-13.096, 11.414, -14.155], [-7.915, 7.814, -14.532], [-10.922, 11.473, -14.07], [-3.613, 6.044, -13.94], [-8.925, 10.234, -13.857], [1.892, 2.006, -13.788], [-2.678, 3.364, -13.778], [-0.224, 3.252, -13.223], [-4.076, 8.441, -13.204], [-12.053, 15.818, -12.943], [-1.543, 7.964, -13.067], [-6.705, 12.003, -13.231], [-9.444, 12.784, -12.825], [1.443, 4.902, -12.601], [-5.903, 6.76, -12.542], [-11.318, 10.617, -12.142], [-13.661, 12.409, -11.982], [-6.714, 9.442, -12.069], [-8.502, 7.774, -12.166], [-11.447, 13.751, -11.681], [-8.504, 10.966, -11.475], [-3.956, 5.365, -11.492], [-0.087, 6.561, -11.532], [-0.414, 1.672, -11.157], [-4.046, 9.666, -11.119], [1.955, 2.686, -10.789], [-9.19, 13.747, -10.353], [-15.243, 11.808, -10.154], [-12.326, 12.038, -9.842], [-1.975, 5.867, -10.004], [-10.274, 10.124, -9.882], [1.565, 5.683, -9.882], [-5.971, 5.981, -9.914], [-6.023, 9.938, -9.764], [-2.049, 3.755, -8.649], [-2.05, 7.921, -8.565], [-9.91, 12.132, -8.521], [-10.076, 8.028, -8.52], [1.942, 3.634, -8.442], [-14.061, 13.13, -8.353], [-6.004, 7.927, -8.409], [-12.012, 12.171, -7.148], [-4.018, 3.971, -7.156], [4.013, 4.064, -7.173], [-0.114, 3.98, -7.112], [-8.053, 8.01, -7.084], [-7.992, 12.049, -7.017], [-3.987, 7.986, -7.051], [-12.05, 10.104, -5.705], [-4.021, 10.015, -5.667], [-8.027, 10.018, -5.656], [-0.009, 6.004, -5.7], [-4.01, 5.962, -5.681], [-11.993, 14.132, -5.674], [-0.032, 2.016, -5.661], [-6.02, 10.033, -4.257], [-2.007, 6.02, -4.257], [-6.02, 6.02, -4.257], [-14.047, 14.047, -4.257], [-2.007, 2.007, -4.257], [-10.033, 10.033, -4.257], [-10.033, 14.047, -4.257], [-10.033, 8.027, -2.838], [-2.007, 8.027, -2.838], [-6.02, 8.027, -2.838], [2.007, 4.013, -2.838], [-2.007, 4.013, -2.838], [-10.033, 12.04, -2.838], [-14.047, 12.04, -2.838], [-4.013, 8.027, -1.419], [0.0, 4.013, -1.419], [-4.013, 4.013, -1.419], [-12.04, 12.04, -1.419], [-12.04, 16.053, -1.419], [-8.027, 8.027, -1.419], [-8.027, 12.04, -1.419], [-4.013, 10.033, 0.0], [0.0, 6.02, 0.0], [-4.013, 6.02, 0.0], [-12.04, 14.047, 0.0], [0.0, 2.007, 0.0], [-8.027, 10.033, 0.0], [-12.04, 10.033, 0.0], [-2.007, 6.02, 1.419], [-14.047, 14.047, 1.419], [-2.007, 2.007, 1.419], [-10.033, 10.033, 1.419], [-10.033, 14.047, 1.419], [-6.02, 6.02, 1.419], [-6.02, 10.033, 1.419], [-2.007, 8.027, 2.838], [2.007, 4.013, 2.838], [-2.007, 4.013, 2.838], [-10.033, 12.04, 2.838], [-14.047, 12.04, 2.838], [-6.02, 8.027, 2.838], [-10.033, 8.027, 2.838], [0.0, 4.013, 4.257], [-12.04, 12.04, 4.257], [-12.04, 16.053, 4.257], [-8.027, 8.027, 4.257], [-8.027, 12.04, 4.257], [-4.013, 4.013, 4.257], [-4.013, 8.027, 4.257], [0.015, 6.006, 5.647], [-12.058, 14.06, 5.685], [0.022, 2.0, 5.72], [-8.022, 10.042, 5.662], [-12.058, 10.039, 5.762], [-4.033, 6.012, 5.622], [-4.065, 10.043, 5.656], [-2.023, 5.943, 6.987], [-6.053, 6.0, 6.994], [-2.029, 1.918, 7.096], [-6.052, 10.084, 7.112], [-9.959, 10.097, 7.143], [-14.011, 14.058, 7.184], [-10.117, 14.107, 7.185], [-2.05, 7.96, 8.354], [-2.072, 3.963, 8.413], [-5.987, 8.003, 8.434], [-10.093, 12.083, 8.625], [-9.979, 8.07, 8.592], [-14.07, 12.103, 8.69], [1.995, 4.015, 8.669], [-8.058, 12.957, 9.797], [-4.104, 4.044, 9.793], [-4.025, 7.785, 9.888], [-0.164, 3.941, 9.932], [-12.053, 11.534, 10.13], [-7.873, 7.795, 10.033], [-0.022, 0.448, 10.14], [-6.363, 5.776, 10.277], [-0.495, 6.083, 11.197], [-10.243, 7.754, 11.213], [-3.744, 5.807, 11.43], [-6.372, 9.308, 11.585], [-0.569, 2.354, 11.734], [-11.382, 14.934, 11.972], [-8.618, 12.088, 12.15], [-11.07, 12.434, 12.304], [-4.197, 8.427, 12.252], [-10.052, 9.902, 12.462], [1.539, 3.674, 12.502], [-12.967, 10.492, 12.564], [-7.518, 7.197, 12.516], [-5.845, 5.18, 12.589], [-2.137, 4.174, 12.611], [0.892, 5.96, 13.227], [-1.966, 6.699, 13.258], [-7.693, 10.208, 13.494], [-12.987, 14.137, 13.629], [-14.792, 11.964, 14.189], [-9.608, 8.068, 14.182], [-4.121, 4.494, 14.236], [-5.425, 7.079, 14.354], [0.363, 2.651, 14.454], [-12.914, 10.843, 14.601], [-10.804, 10.631, 14.697], [-7.672, 6.936, 14.597], [-1.672, 2.598, 14.888], [-8.626, 12.578, 14.706], [-3.091, 8.846, 14.83], [2.474, 4.541, 14.943], [-12.143, 14.881, 15.456], [-6.995, 11.038, 15.414], [-1.35, 4.686, 15.086], [-1.429, 7.005, 15.285], [-7.187, 8.65, 15.681], [-12.275, 12.58, 15.734], [-4.976, 10.296, 16.104], [0.588, 6.362, 15.983], [-10.08, 14.3, 16.255], [-4.817, 8.133, 16.092], [0.66, 4.138, 16.1], [-10.186, 12.133, 16.278], [-3.332, 6.397, 16.147], [2.121, 2.393, 16.569], [-8.707, 10.593, 16.587], [-5.219, 4.225, 16.955], [-15.723, 12.235, 17.143], [-10.536, 8.321, 17.061], [-6.167, 6.713, 17.186], [-0.798, 2.77, 16.995], [-11.486, 10.821, 17.575], [-8.513, 8.672, 17.505], [-3.286, 4.767, 17.455], [-13.631, 12.476, 17.473], [-4.005, 8.478, 17.988], [1.425, 4.539, 18.067], [-9.242, 12.597, 18.306], [-6.673, 9.476, 18.274], [-1.338, 5.388, 17.896], [-11.928, 13.504, 18.414], [-6.318, 5.568, 18.93], [-0.74, 1.468, 18.629], [-11.56, 9.57, 19.233], [-8.407, 7.153, 18.922], [-3.095, 3.141, 18.733], [-13.752, 11.218, 19.219], [-9.411, 9.731, 19.331], [-4.189, 5.674, 19.21], [1.41, 1.797, 19.207], [-7.161, 11.611, 19.933], [-2.0, 7.479, 19.552], [-12.549, 15.788, 19.906], [-5.737, 9.814, 20.168], [-0.49, 5.915, 19.762], [-11.07, 13.738, 20.331], [-5.786, 7.607, 20.18], [-0.646, 3.328, 19.865], [-11.11, 11.562, 20.419]]}}, {"contact_face": "(310)", "contact_strains_percent": [5.6, -0.8], "area_angstrom2": 112.7, "formula": "B28Ge104Pd80", "electron_barrier_eV": 0.63, "hole_barrier_eV": 0.02, "interface_energy_J_per_m2": 0.48, "rough_electron_barriers_at_the_semiconductors_upper_and_lower_faces_from_the_field_in_its_middle_eV": [0.57, 0.7], "k_mesh": [6, 2, 1], "largest_force_eV_per_angstrom": 0.072, "relaxation_settled": true, "thickest_mixed_layer_angstrom": 1.8, "contact_atoms": 108, "contact_atoms_over_3.6_angstrom_from_the_semiconductors": 59, "structure_from_the_learned_potential": {"lattice_angstrom": [[4.013, 4.013, 0.0], [-16.053, 12.04, 0.0], [5.353, -1.435, 33.27]], "species": ["Pd", "Pd", "Pd", "Pd", "B", "Pd", "Pd", "B", "B", "B", "Pd", "Pd", "Pd", "Pd", "Pd", "Pd", "B", "B", "B", "Pd", "B", "Pd", "Pd", "Pd", "Pd", "Pd", "Pd", "Pd", "Ge", "Pd", "Ge", "Pd", "Pd", "Ge", "Pd", "Ge", "Ge", "Pd", "Ge", "Ge", "Pd", "Ge", "Ge", "Ge", "Ge", "Ge", "Ge", "Ge", "Ge", "Ge", "Ge", "Ge", "Ge", "Ge", "Ge", "Ge", "Ge", "Ge", "Ge", "Ge", "Ge", "Ge", "Ge", "Ge", "Ge", "Ge", "Ge", "Ge", "Ge", "Ge", "Ge", "Ge", "Ge", "Ge", "Ge", "Ge", "Ge", "Ge", "Ge", "Ge", "Ge", "Ge", "Ge", "Ge", "Ge", "Ge", "Ge", "Ge", "Ge", "Ge", "Ge", "Ge", "Ge", "Ge", "Ge", "Ge", "Ge", "Ge", "Ge", "Ge", "Ge", "Ge", "Ge", "Ge", "Ge", "Ge", "Ge", "Ge", "Ge", "Ge", "Ge", "Ge", "Ge", "Ge", "Ge", "Ge", "Ge", "Ge", "Ge", "Ge", "Ge", "Ge", "Ge", "Ge", "Ge", "Ge", "Ge", "Ge", "Ge", "Ge", "Ge", "Ge", "Pd", "Ge", "Ge", "Ge", "Pd", "Ge", "Pd", "Pd", "Ge", "Ge", "Pd", "Pd", "Pd", "Pd", "Pd", "Pd", "Pd", "Pd", "B", "B", "B", "Pd", "Pd", "B", "Pd", "Pd", "Pd", "Pd", "Pd", "Pd", "Pd", "B", "B", "Pd", "B", "B", "Pd", "Pd", "Pd", "Pd", "B", "B", "Pd", "Pd", "Pd", "Pd", "Pd", "Pd", "Pd", "Pd", "B", "B", "Pd", "Pd", "Pd", "Pd", "Pd", "Pd", "B", "B", "B", "B", "Pd", "Pd", "Pd", "Pd", "Pd", "Pd", "B", "B", "Pd", "Pd", "Pd", "Pd", "Pd", "Pd", "Pd", "Pd", "B", "B"], "cartesian_positions_angstrom": [[-4.318, 7.784, -14.326], [-12.57, 13.759, -14.241], [-12.291, 10.903, -14.212], [-4.047, 4.799, -14.164], [-2.148, 8.436, -13.907], [-1.543, 6.419, -13.734], [-9.706, 12.498, -13.718], [-10.425, 14.5, -13.855], [-1.032, 1.328, -13.771], [-9.247, 7.572, -13.497], [-9.642, 9.73, -13.294], [-1.498, 3.794, -13.103], [0.988, 5.52, -13.007], [-7.258, 11.327, -12.871], [0.733, 2.21, -12.817], [-7.227, 8.31, -12.717], [-10.992, 11.299, -12.554], [-2.892, 5.329, -12.473], [-5.196, 7.845, -12.473], [3.183, 3.777, -12.308], [-13.359, 13.684, -12.315], [-4.737, 9.863, -12.262], [-5.762, 5.892, -12.177], [-14.025, 11.713, -12.107], [-3.213, 7.431, -11.911], [-11.445, 13.266, -11.752], [-12.046, 9.754, -11.622], [-3.98, 3.756, -11.512], [0.299, 4.056, -11.201], [-9.533, 11.345, -10.94], [-7.447, 9.926, -10.824], [-9.436, 8.169, -10.823], [-1.674, 5.454, -10.553], [-0.303, 1.334, -10.529], [2.028, 2.018, -10.266], [-7.351, 6.638, -10.301], [-4.245, 5.863, -10.071], [1.439, 5.916, -9.954], [-9.865, 14.045, -9.956], [-10.857, 9.745, -9.503], [-3.789, 8.3, -9.412], [-1.394, 7.663, -9.278], [-6.264, 8.641, -8.804], [-13.986, 12.19, -8.646], [-1.9, 3.886, -8.612], [2.051, 3.876, -8.549], [-10.013, 11.981, -8.485], [-5.973, 11.456, -8.484], [-3.955, 3.958, -7.224], [-15.98, 12.043, -7.147], [-7.986, 12.012, -7.102], [-12.046, 12.079, -7.111], [0.048, 3.981, -7.111], [-8.018, 8.084, -7.088], [-4.137, 8.103, -7.082], [-12.039, 10.044, -5.697], [-3.986, 10.081, -5.67], [-8.047, 10.048, -5.637], [0.004, 6.012, -5.711], [-4.038, 6.003, -5.763], [-12.028, 14.075, -5.686], [0.005, 1.991, -5.685], [-6.02, 10.033, -4.257], [-2.007, 6.02, -4.257], [-6.02, 6.02, -4.257], [-14.047, 14.047, -4.257], [-2.007, 2.007, -4.257], [-10.033, 10.033, -4.257], [-10.033, 14.047, -4.257], [-10.033, 8.027, -2.838], [-2.007, 8.027, -2.838], [-6.02, 8.027, -2.838], [2.007, 4.013, -2.838], [-2.007, 4.013, -2.838], [-10.033, 12.04, -2.838], [-14.047, 12.04, -2.838], [-4.013, 8.027, -1.419], [0.0, 4.013, -1.419], [-4.013, 4.013, -1.419], [-12.04, 12.04, -1.419], [-12.04, 16.053, -1.419], [-8.027, 8.027, -1.419], [-8.027, 12.04, -1.419], [-4.013, 10.033, 0.0], [0.0, 6.02, 0.0], [-4.013, 6.02, 0.0], [-12.04, 14.047, 0.0], [0.0, 2.007, 0.0], [-8.027, 10.033, 0.0], [-12.04, 10.033, 0.0], [-2.007, 6.02, 1.419], [-14.047, 14.047, 1.419], [-2.007, 2.007, 1.419], [-10.033, 10.033, 1.419], [-10.033, 14.047, 1.419], [-6.02, 6.02, 1.419], [-6.02, 10.033, 1.419], [-2.007, 8.027, 2.838], [2.007, 4.013, 2.838], [-2.007, 4.013, 2.838], [-10.033, 12.04, 2.838], [-14.047, 12.04, 2.838], [-6.02, 8.027, 2.838], [-10.033, 8.027, 2.838], [0.0, 4.013, 4.257], [-12.04, 12.04, 4.257], [-12.04, 16.053, 4.257], [-8.027, 8.027, 4.257], [-8.027, 12.04, 4.257], [-4.013, 4.013, 4.257], [-4.013, 8.027, 4.257], [0.087, 6.012, 5.652], [-11.941, 14.064, 5.717], [0.055, 1.976, 5.707], [-8.127, 10.041, 5.748], [-12.076, 10.054, 5.757], [-4.024, 6.02, 5.64], [-4.112, 10.028, 5.629], [-6.109, 5.912, 6.938], [-1.952, 6.03, 6.984], [-6.08, 10.081, 7.093], [-1.948, 1.87, 7.143], [-13.951, 13.935, 7.116], [-10.139, 10.254, 7.28], [-10.011, 14.091, 7.321], [-1.916, 4.014, 8.335], [-6.072, 7.886, 8.3], [-1.864, 8.008, 8.396], [1.995, 3.804, 8.627], [-13.584, 12.131, 8.786], [-10.137, 12.193, 8.982], [-10.496, 8.558, 9.051], [-6.478, 10.2, 9.489], [-4.054, 7.3, 9.527], [-3.834, 4.193, 9.824], [-0.123, 3.979, 9.991], [-1.939, 1.924, 10.152], [-8.492, 9.044, 10.404], [1.312, 1.686, 10.452], [-10.312, 14.382, 10.461], [-12.33, 15.854, 10.474], [-4.399, 9.935, 10.812], [-12.008, 12.049, 10.701], [-6.491, 7.564, 10.742], [-2.326, 8.549, 10.842], [-8.258, 12.458, 10.852], [-0.434, 6.408, 11.459], [-3.85, 6.004, 11.522], [-10.196, 10.116, 11.912], [-1.991, 3.992, 12.073], [-12.682, 10.393, 11.921], [-10.637, 8.076, 12.171], [1.483, 5.98, 12.212], [0.854, 3.864, 12.226], [-7.089, 9.998, 12.211], [-4.9, 4.422, 12.447], [-0.597, 1.318, 12.551], [-8.66, 7.554, 12.657], [-12.649, 14.401, 12.473], [-4.616, 8.435, 12.784], [-14.218, 12.025, 12.8], [-6.288, 6.052, 13.219], [-10.102, 13.219, 13.056], [-6.614, 8.242, 13.464], [1.43, 2.083, 13.24], [-2.164, 7.243, 13.529], [-1.578, 5.232, 13.76], [-9.736, 11.289, 13.713], [-11.869, 11.004, 13.812], [-7.633, 12.091, 13.928], [0.539, 5.988, 14.054], [-3.719, 4.903, 14.09], [-3.65, 9.246, 14.685], [-11.537, 15.113, 14.213], [-8.997, 9.548, 14.548], [-0.857, 3.42, 14.595], [-5.77, 9.867, 14.766], [2.263, 3.691, 14.659], [-7.369, 7.417, 15.271], [0.694, 1.186, 15.02], [-4.498, 7.342, 15.366], [-12.498, 13.385, 15.145], [-10.054, 7.944, 15.48], [-1.838, 1.787, 15.502], [-10.002, 11.95, 15.77], [-1.777, 5.843, 15.892], [-5.999, 4.816, 15.929], [-14.027, 10.776, 15.666], [-11.437, 9.548, 16.245], [-3.249, 3.481, 16.376], [-3.919, 5.563, 16.38], [-12.114, 11.638, 16.288], [-6.709, 8.811, 16.907], [1.473, 2.725, 16.589], [0.811, 4.755, 16.704], [-7.419, 10.849, 16.662], [-4.582, 9.506, 17.209], [-12.58, 15.529, 17.143], [-0.608, 2.367, 17.172], [-8.893, 8.478, 17.23], [-0.655, 6.488, 17.578], [-8.783, 12.465, 17.496], [-6.031, 7.013, 17.8], [-14.033, 12.985, 17.56], [-3.093, 6.996, 17.942], [-11.241, 13.143, 17.875], [-4.713, 4.596, 18.356], [-12.875, 10.569, 18.246], [-1.541, 4.784, 18.533], [-9.834, 10.843, 18.5], [-6.94, 5.186, 18.538], [-15.005, 11.3, 18.589]]}, "structure_relaxed_in_r2scan": {"lattice_angstrom": [[4.013, 4.013, 0.0], [-16.053, 12.04, 0.0], [5.323, -1.461, 33.271]], "species": ["Pd", "Pd", "Pd", "Pd", "B", "Pd", "Pd", "B", "B", "B", "Pd", "Pd", "Pd", "Pd", "Pd", "Pd", "B", "B", "B", "Pd", "B", "Pd", "Pd", "Pd", "Pd", "Pd", "Pd", "Pd", "Ge", "Pd", "Ge", "Pd", "Pd", "Ge", "Pd", "Ge", "Ge", "Pd", "Ge", "Ge", "Pd", "Ge", "Ge", "Ge", "Ge", "Ge", "Ge", "Ge", "Ge", "Ge", "Ge", "Ge", "Ge", "Ge", "Ge", "Ge", "Ge", "Ge", "Ge", "Ge", "Ge", "Ge", "Ge", "Ge", "Ge", "Ge", "Ge", "Ge", "Ge", "Ge", "Ge", "Ge", "Ge", "Ge", "Ge", "Ge", "Ge", "Ge", "Ge", "Ge", "Ge", "Ge", "Ge", "Ge", "Ge", "Ge", "Ge", "Ge", "Ge", "Ge", "Ge", "Ge", "Ge", "Ge", "Ge", "Ge", "Ge", "Ge", "Ge", "Ge", "Ge", "Ge", "Ge", "Ge", "Ge", "Ge", "Ge", "Ge", "Ge", "Ge", "Ge", "Ge", "Ge", "Ge", "Ge", "Ge", "Ge", "Ge", "Ge", "Ge", "Ge", "Ge", "Ge", "Ge", "Ge", "Ge", "Ge", "Ge", "Ge", "Ge", "Ge", "Ge", "Pd", "Ge", "Ge", "Ge", "Pd", "Ge", "Pd", "Pd", "Ge", "Ge", "Pd", "Pd", "Pd", "Pd", "Pd", "Pd", "Pd", "Pd", "B", "B", "B", "Pd", "Pd", "B", "Pd", "Pd", "Pd", "Pd", "Pd", "Pd", "Pd", "B", "B", "Pd", "B", "B", "Pd", "Pd", "Pd", "Pd", "B", "B", "Pd", "Pd", "Pd", "Pd", "Pd", "Pd", "Pd", "Pd", "B", "B", "Pd", "Pd", "Pd", "Pd", "Pd", "Pd", "B", "B", "B", "B", "Pd", "Pd", "Pd", "Pd", "Pd", "Pd", "B", "B", "Pd", "Pd", "Pd", "Pd", "Pd", "Pd", "Pd", "Pd", "B", "B"], "cartesian_positions_angstrom": [[-4.331, 7.781, -14.358], [-12.548, 13.765, -14.199], [-12.269, 10.924, -14.233], [-4.035, 4.752, -14.159], [-2.115, 8.434, -13.839], [-1.628, 6.393, -13.779], [-9.774, 12.542, -13.699], [-10.388, 14.538, -13.928], [-0.998, 1.294, -13.767], [-9.24, 7.615, -13.477], [-9.614, 9.726, -13.289], [-1.399, 3.811, -13.039], [0.991, 5.61, -13.061], [-7.289, 11.324, -12.914], [0.708, 2.091, -12.694], [-7.273, 8.252, -12.554], [-10.962, 11.271, -12.551], [-2.862, 5.304, -12.46], [-5.217, 7.808, -12.519], [3.08, 3.761, -12.274], [-13.34, 13.622, -12.281], [-4.817, 9.846, -12.261], [-5.737, 5.867, -12.097], [-14.102, 11.626, -12.099], [-3.236, 7.468, -11.923], [-11.5, 13.121, -11.594], [-12.067, 9.738, -11.697], [-4.003, 3.767, -11.499], [0.448, 4.088, -11.239], [-9.527, 11.23, -10.924], [-7.318, 10.014, -10.77], [-9.593, 8.13, -10.795], [-1.602, 5.463, -10.618], [-0.292, 1.303, -10.45], [2.032, 1.991, -10.219], [-7.427, 6.667, -10.313], [-4.12, 5.859, -9.982], [1.466, 5.996, -9.952], [-9.789, 14.05, -9.911], [-11.006, 9.74, -9.477], [-3.841, 8.323, -9.43], [-1.43, 7.658, -9.297], [-6.263, 8.754, -8.679], [-14.005, 12.177, -8.58], [-1.9, 3.971, -8.629], [2.0, 3.894, -8.552], [-10.009, 11.963, -8.498], [-5.95, 11.404, -8.418], [-3.969, 4.005, -7.251], [-16.028, 12.03, -7.145], [-7.985, 12.021, -7.091], [-12.045, 12.072, -7.092], [0.016, 4.017, -7.095], [-8.003, 8.078, -7.047], [-4.168, 8.089, -7.085], [-12.04, 10.042, -5.689], [-3.98, 10.067, -5.661], [-8.05, 10.058, -5.624], [0.004, 6.052, -5.711], [-4.044, 6.006, -5.743], [-12.03, 14.073, -5.675], [0.003, 2.0, -5.689], [-6.02, 10.033, -4.257], [-2.007, 6.02, -4.257], [-6.02, 6.02, -4.257], [-14.047, 14.047, -4.257], [-2.007, 2.007, -4.257], [-10.033, 10.033, -4.257], [-10.033, 14.047, -4.257], [-10.033, 8.027, -2.838], [-2.007, 8.027, -2.838], [-6.02, 8.027, -2.838], [2.007, 4.013, -2.838], [-2.007, 4.013, -2.838], [-10.033, 12.04, -2.838], [-14.047, 12.04, -2.838], [-4.013, 8.027, -1.419], [0.0, 4.013, -1.419], [-4.013, 4.013, -1.419], [-12.04, 12.04, -1.419], [-12.04, 16.053, -1.419], [-8.027, 8.027, -1.419], [-8.027, 12.04, -1.419], [-4.013, 10.033, 0.0], [0.0, 6.02, 0.0], [-4.013, 6.02, 0.0], [-12.04, 14.047, 0.0], [0.0, 2.007, 0.0], [-8.027, 10.033, 0.0], [-12.04, 10.033, 0.0], [-2.007, 6.02, 1.419], [-14.047, 14.047, 1.419], [-2.007, 2.007, 1.419], [-10.033, 10.033, 1.419], [-10.033, 14.047, 1.419], [-6.02, 6.02, 1.419], [-6.02, 10.033, 1.419], [-2.007, 8.027, 2.838], [2.007, 4.013, 2.838], [-2.007, 4.013, 2.838], [-10.033, 12.04, 2.838], [-14.047, 12.04, 2.838], [-6.02, 8.027, 2.838], [-10.033, 8.027, 2.838], [0.0, 4.013, 4.257], [-12.04, 12.04, 4.257], [-12.04, 16.053, 4.257], [-8.027, 8.027, 4.257], [-8.027, 12.04, 4.257], [-4.013, 4.013, 4.257], [-4.013, 8.027, 4.257], [0.057, 6.014, 5.626], [-11.951, 14.07, 5.71], [0.068, 1.985, 5.697], [-8.116, 10.043, 5.737], [-12.052, 10.058, 5.721], [-4.048, 6.026, 5.636], [-4.09, 10.028, 5.632], [-6.106, 5.915, 6.972], [-1.981, 6.02, 6.962], [-6.068, 10.109, 7.072], [-1.966, 1.92, 7.07], [-13.956, 13.953, 7.145], [-10.122, 10.269, 7.25], [-9.991, 14.11, 7.253], [-1.978, 4.025, 8.324], [-6.03, 7.942, 8.26], [-1.832, 7.981, 8.399], [1.945, 3.909, 8.549], [-13.511, 12.086, 8.747], [-10.134, 12.236, 8.914], [-10.524, 8.547, 8.982], [-6.533, 10.202, 9.483], [-4.049, 7.359, 9.507], [-3.831, 4.098, 9.895], [-0.122, 4.066, 9.928], [-1.703, 1.953, 10.189], [-8.534, 9.0, 10.4], [1.344, 1.467, 10.5], [-10.295, 14.408, 10.484], [-12.425, 15.749, 10.48], [-4.395, 9.887, 10.827], [-11.961, 12.014, 10.684], [-6.511, 7.546, 10.712], [-2.274, 8.501, 10.86], [-8.266, 12.447, 10.814], [-0.421, 6.203, 11.401], [-3.808, 6.013, 11.478], [-10.183, 10.13, 11.909], [-2.05, 3.933, 12.089], [-12.676, 10.382, 11.922], [-10.675, 8.071, 12.123], [1.468, 5.885, 12.163], [0.873, 3.748, 12.175], [-7.086, 9.968, 12.213], [-4.924, 4.542, 12.49], [-0.622, 1.284, 12.638], [-8.693, 7.562, 12.636], [-12.633, 14.345, 12.505], [-4.598, 8.39, 12.804], [-14.244, 11.969, 12.866], [-6.314, 6.065, 13.184], [-10.051, 13.174, 13.062], [-6.644, 8.247, 13.483], [1.45, 2.014, 13.272], [-2.075, 7.252, 13.546], [-1.561, 5.239, 13.734], [-9.75, 11.261, 13.744], [-11.861, 10.989, 13.807], [-7.598, 12.069, 13.932], [0.606, 5.987, 14.045], [-3.699, 4.965, 14.087], [-3.636, 9.205, 14.668], [-11.599, 15.107, 14.267], [-8.973, 9.536, 14.563], [-0.84, 3.472, 14.612], [-5.76, 9.807, 14.793], [2.22, 3.599, 14.676], [-7.37, 7.385, 15.264], [0.62, 1.161, 15.051], [-4.486, 7.308, 15.415], [-12.512, 13.312, 15.137], [-10.049, 7.924, 15.462], [-1.782, 1.768, 15.485], [-10.004, 11.903, 15.818], [-1.742, 5.797, 15.915], [-6.003, 4.811, 15.915], [-14.059, 10.729, 15.647], [-11.456, 9.538, 16.234], [-3.282, 3.471, 16.355], [-3.856, 5.554, 16.385], [-12.132, 11.605, 16.305], [-6.72, 8.821, 16.901], [1.453, 2.753, 16.676], [0.843, 4.757, 16.707], [-7.403, 10.85, 16.669], [-4.558, 9.519, 17.235], [-12.558, 15.504, 17.11], [-0.638, 2.409, 17.171], [-8.9, 8.496, 17.206], [-0.71, 6.528, 17.611], [-8.766, 12.452, 17.505], [-6.044, 7.057, 17.82], [-14.064, 12.98, 17.526], [-2.973, 7.022, 17.992], [-11.258, 13.137, 17.924], [-4.652, 4.691, 18.316], [-12.902, 10.571, 18.221], [-1.517, 4.743, 18.578], [-9.85, 10.839, 18.52], [-6.925, 5.182, 18.523], [-15.038, 11.315, 18.604]]}}], "notes_on_the_results": {"notes": ["at hole barriers under 0.02 eV the Fermi level is inside r²SCAN's own valence band, whose holes may hold the barrier up", "in all of its cells the two crystals have mixed, so the interface isn't abrupt: the barrier there is that of the mixed layer found, and not of the contact's own crystal and face, and the interface energy includes the heat of that reaction, as far as this thin cell and short search let it go", "the search could add or remove atoms at the chemical potentials given, as if from a reservoir, and the interface energy includes what that gained; had the two crystals been their only source, with pure elements left over, the same cells would give 0.58 J/m², or less if those elements reacted in turn"]}, "run_times": ["structure search with the learned potential PET-MAD, 4 runs (203 to 223 atoms): 911 to 1,207 s each on 16 vCPUs (AMD EPYC, Intel Xeon).", "r²SCAN relaxation in our DFT code, 4 runs (203 to 223 atoms): 234 to 624 s each on 60 vCPUs (AMD EPYC).", "r²SCAN single point in our DFT code (203 atoms): 962 s on 60 vCPUs (Intel Xeon).", "r²SCAN single point in our DFT code, 3 runs (212 to 223 atoms): 180 to 213 s each on 60 vCPUs (AMD EPYC)."]}